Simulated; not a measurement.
{"formula": "In2O3", "space_group": "Pbcn", "property": "point defect", "of": {"defect": "interstitial O"}, "method": {"name": "DD-RSH-CAM supercell at one k-point, with the atoms held where r²SCAN left them after a search in PBEsol, and corrected for its size", "program": "VASP 6.6.1, with our DFT code for the band gap and the permittivities, and pydefect 0.10.1 for the correction", "known_error": "This sort of defect wasn't checked systematically, but donors' levels deeper than 0.1 eV were 0.4 eV from measured ones on average, and anion vacancies' 0.2 eV."}, "notes": ["Charges from +2 to −2 were calculated, in a supercell of 80 atoms whose images lie 11.0 Å apart. There, at one mean-value k-point, away from Γ, VASP relaxed 21 defect structures with PBEsol, and then, with r²SCAN, the best at each charge that the defect held. A relaxation stops, often at its first step in the second functional, once it is predicted to gain under 4 meV more in the first or 8 meV in the second, and that gain is counted. One that runs out of steps may have up to 50 meV left. The size correction (after Kumagai and Oba) uses a static permittivity of 12.1 to 15.0 by axis.", "Only its likeliest places were calculated, so a lower one may have been missed. Only the nearest neighbours are listed, so longer bonds may be left out.", "In our tests on nine oxides of Zn, Cd or main-group metals, DD-RSH-CAM's gap was always wider than the measured one, by 0.7 eV on average. So this gap may be too wide, and levels may lie nearer one edge or both than is given.", "The remaining notes are on the crystal's structure and ground state.", "The gap of an oxide of Zn, Cd, In or tetravalent Sn in r²SCAN is often half the real one."], "caution": "Some of these results are doubtful; see the notes after them.", "structure": {"cell": {"a": 7.974, "b": 5.516, "c": 5.611}, "sites": [["In", "8d", 0.1146, 0.2475, 0.0288], ["O", "4c", 0, 0.9573, 0.25], ["O", "8d", 0.1508, 0.3903, 0.3955]], "relaxed_in": "r²SCAN", "starting_structure": "a calculated one from the Materials Project"}, "values": {"host_band_gap_eV": 3.36, "stable_charges": [2, 0], "transition_levels": [{"charges": "+2/0", "above_valence_band_eV": 1.56, "below_conduction_band_eV": 1.81}]}, "ground_state": {"method": "r²SCAN", "program": "our DFT code", "energy_above_hull_meV_per_atom": 39, "magnetic_order": "none"}, "notes_on_the_results": {"notes": ["VASP then ran DD-RSH-CAM on five of the defect's structures and on the perfect cell, with the atoms held. Those are the states that were stable in r²SCAN or might become so, and the hybrid hasn't tested any other charge. The valence-band top is the perfect cell's highest level, moved by r²SCAN's step from its k-point to the true top, and the gap of 3.4 eV is DD-RSH-CAM's by our DFT code. DD-RSH-CAM's share of exact exchange falls from 100% at short range to 21% at long range, which is the inverse of the crystal's electronic permittivity, and is half way between at 0.3 Å.", "As the Fermi level rises through the gap, the defect's charge goes from +2 to 0. (+2/0) lies 1.56 eV above the valence-band top and 1.81 eV below the conduction-band bottom. It takes more than one electron at once (negative U), and there the charge +1 lies 0.28 eV higher. No negative state was found to be stable in the gap (though the crossing (0/−2) lies only 0.29 eV inside the conduction band).", "Counting from the valence-band top, the study from r²SCAN's energies, in HSE06's gap of 2.5 eV, has (+2/+1) at 0.64 eV; (+1/0) at 0.92 eV. That puts (+2/+1) 1.83 eV and (+1/0) 1.56 eV below HSE06's conduction-band bottom.", "At a charge of 0, it has 1 O at 1.51 Å. At a charge of +2, it has 2 O at 1.46 to 1.49 Å.", "At a charge of +1, DD-RSH-CAM leaves a force of 3.9 eV/Å, net of any in the perfect cell, on an atom of a localised state that misses being stable by 0.28 eV, so that state might gain up to some tenths of an eV by relaxing.", "The remaining notes are on the crystal's structure and ground state.", "The crystal lies 39 meV per atom above another structure of this formula, a measured one (COD 2310009) in space group Ia-3."]}, "run_times": {"this_property": ["Our DFT code, r²SCAN DFPT permittivity and Born charges with their ground state (20 atoms, 72 k-points, further k-points of its own for the field's response): 38 s on 16 vCPUs (AMD EPYC).", "Our DFT code, RPA@r²SCAN dielectric matrix at one q-point with its ground state (20 atoms, 2 k-points, 1,030 empty bands, 150 eV screening cutoff): 21 s on 16 vCPUs (AMD EPYC).", "Our DFT code, DD-RSH-CAM single point (20 atoms, 32 k-points): 57 s on 16 vCPUs (AMD EPYC).", "Our DFT code, DD-RSH-CAM's screened stand-in single point with band energies (20 atoms, 32 k-points, bands at 2 k-points): 89 s on 16 vCPUs (AMD EPYC).", "Our DFT code, r²SCAN single point (20 atoms, 36 k-points): 10 s on 4 vCPUs (AMD EPYC).", "Our DFT code, HSE06 single point with band energies (20 atoms, 32 k-points, bands at 2 k-points): 2.6 min on 16 vCPUs (Intel Xeon).", "Our DFT code, r²SCAN single point with band energies (20 atoms, 90 k-points, bands at 4 k-points): 10 s on 4 vCPUs (AMD EPYC).", "Our DFT code, r²SCAN DFPT Γ-point phonons, permittivity and Born charges with their ground state (20 atoms, 72 k-points, further k-points of its own for the field's response): 2.3 min on 16 vCPUs (AMD EPYC).", "pydefect, finite-size charge corrections, 25 runs: 2 to 3 s each on 4 vCPUs, summing to 51 s.", "Its runs, timed or not, include those on the perfect crystal, and the semilocal search for the defect's structures."]}}